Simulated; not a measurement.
{"formula": "K3Ta(O2)4", "space_group": "I-42m", "property": "relaxed structure and formation energy", "method": {"name": "r²SCAN", "program": "dft", "known_error": "On oxides and halides in our tests, it missed measured formation enthalpies by 0.07 eV per atom and volumes by 1% on average. Its competing phases and elements may have used one too. Put on one zero, their energies agreed within 0.13 meV per atom in nine of ten, but about one magnetic run in fifty ended in another state."}, "notes": ["A learned potential took the relaxation's first steps, and DFT finished it. No distortion of lower symmetry was looked for, except any that an order of spins or orbitals brings, so the crystal may be unstable against one.", "The values with spin–orbit coupling rest on a further run, with no atom moved. All the others leave it out.", "The hull is built from a list of measured and predicted phases of these elements, in the same method. Most of those were relaxed by a learned potential and then loosely by DFT, which in a few left the potential's cell as it was.", "In our tests the cohesive energies of 22 transition metals missed by 0.4 eV per atom on average, and a compound carries its elements' errors in proportion.", "A label such as K1 counts that element's sites, in the structure's order.", "The formation energy is relative to bcc K, bcc Ta and O₂ molecules.", "Our list of phases has no other structure of this formula, so none was compared.", "In a wide-gap oxide of Ti, V, Nb, Ta, Mo or W, the gap in r²SCAN is typically 0 to 15% below the measured edge of absorption, by our tests."], "structure": {"cell": {"a": 6.811, "c": 7.763}, "sites": [["K", "2a", 0, 0, 0], ["K", "4d", 0, 0.5, 0.25], ["Ta", "2b", 0, 0, 0.5], ["O", "8i", 0.1399, 0.1399, 0.3095], ["O", "8i", 0.2127, 0.2127, 0.4796]], "relaxed_in": "r²SCAN", "before_relaxation": {"source": "a calculated one from the Materials Project", "space_group": "I-42m", "cell": {"a": 6.812, "c": 7.768}, "sites": [["K", "2a", 0, 0, 0], ["K", "4d", 0, 0.5, 0.25], ["Ta", "2b", 0, 0, 0.5], ["O", "8i", 0.1404, 0.1404, 0.3091], ["O", "8i", 0.2132, 0.2132, 0.4809]]}}, "values": {"formation_energy_eV_per_atom": -1.573, "energy_above_hull_meV_per_atom": 122, "cohesive_energy_eV_per_atom": 4.34, "band_gap_eV": 3.95, "gap_is_direct": false, "least_direct_gap_eV": 4.11, "density_g_per_cm3": 3.93, "volume_Å3_per_atom": 15.0, "magnetic_order": "none", "formation_energy_with_spin_orbit_eV_per_atom": -1.571, "band_gap_with_spin_orbit_eV": 3.95, "least_direct_gap_with_spin_orbit_eV": 4.11, "dimensions_of_bonding": 3, "is_polar": false, "nearest_neighbours_Å": {"O–O": 1.49, "Ta–O": 2.0, "K–O": 2.67}, "neighbours": {"K1": "8 O (4 at 2.75 and 4 at 2.77 Å)", "K2": "12 O (4 at 2.67, 4 at 3.02 and 4 at 3.21 Å)", "Ta": "8 O (4 at 2.00 and 4 at 2.05 Å)", "O1": "1 O at 1.49 Å, 1 Ta at 2.00 Å (O–O–Ta 70°) and 3 K (2 at 2.67 and 1 at 2.75 Å)", "O2": "1 O at 1.49 Å, 1 Ta at 2.05 Å (O–O–Ta 66°) and 5 K (1 at 2.77, 2 at 3.02 and 2 at 3.21 Å)"}, "shortest_distances_of_other_pairs_Å": {"K–K": 3.88, "K–Ta": 3.88}, "lowest_mixture_of_other_formulas": [{"formula": "KO2", "space_group": "Immm", "share_of_atoms": 0.5, "formation_energy_eV_per_atom": -0.945, "structure_is_by_analogy": true}, {"formula": "KTaO3", "space_group": "Pm-3m", "share_of_atoms": 0.417, "formation_energy_eV_per_atom": -2.928, "structure_is_from": "the Materials Project"}, {"formula": "O2", "space_group": "C2/m", "share_of_atoms": 0.083, "formation_energy_eV_per_atom": -0.028, "structure_is_from": "the Materials Project"}], "energy_above_that_mixture_meV_per_atom": 122}, "measured": ["The measured highest Raman-active phonon that isn't an LO mode is 833 cm⁻¹, at room temperature, by Raman scattering, on a powder (Haxhillazi, thesis, 2003)."], "notes_on_the_results": {"notes": ["The relaxed crystal is itself among the listed phases, one from the Materials Project, and the Materials Project or the COD lists a sample in its space group.", "No moments survive from a start with parallel spins.", "The band gap is indirect, from the zone-boundary point k = (0.5, 0.5, 0) to a point near k = (0, 0, 0.75). The least direct gap lies at a point near k = (0, 0, 0.76). Here k is in the reciprocal axes of the conventional cell."]}, "run_times": {"relaxation_and_ground_state": ["r²SCAN single point, 3 runs (12 atoms): from 5 s (32 k-points) to 18 s (75 k-points, spin-polarised) on 4 vCPUs, summing to 31 s.", "r²SCAN relaxation (12 atoms, 75 k-points, 5 steps): 16 s on 4 vCPUs (AMD EPYC 7R43).", "r²SCAN single point with band energies, 3 runs (12 atoms, 75 k-points): from 12 s (bands at 60 k-points) to 30 s (bands at 40 k-points) on 4 vCPUs, summing to 57 s.", "r²SCAN+SOC single point with band energies (12 atoms, 32 k-points, bands at 11 k-points): 20 s on 4 vCPUs (Intel Xeon 6975P-C).", "Together these used 8.3 vCPU-minutes."]}}